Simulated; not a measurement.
{"material": "amorphous SiO₂/largely crystalline HfO₂ with an oxide layer of 75% In and 25% Ta", "family": "dipole layers between amorphous silica and largely crystalline hafnia", "design": {"dopant": "Ta", "codopant": "In", "share": 75}, "added_cations_1e14_per_cm2": {"In": 5.44, "Ta": 1.81}, "method": "Learned potentials made this structure. NEP89 quenched the two films, and PET-MAD relaxed them, and then, with every mass set to 25 u, melted the middle of the stack at 5000 K, held it at 3200 K for 4.5 ps, cooled it to 1400 K in 9 ps and then to 100 K, and relaxed it. r²SCAN at 500 eV (PAW, Γ point, dipole correction) then relaxed it for up to 12 steps, towards 0.12 eV/Å. Atoms tagged 0 stayed where the potentials put them, and those tagged 2 moved as one body. The undoped stacks' and crystalline oxides' values were calculated beforehand in the DFT code, with the same PAW files. A threshold shift is the vacuum step of a blank, which is the same stack with a layer of HfO₂, less this stack's.", "check_against_measurements": "This method missed its check: for six elements, differences between mean shifts were 0.32 V off, where 0.25 was allowed and predicting no change gives 0.44. That supports a large change's direction, and not its size. The other quantities are unchecked. No measured shift was compared for In.", "limits": "There is no silicon channel, gate metal or fixed charge, and the layer was put at the interface by hand. The potentials have no explicit long-range electrostatics. PET-MAD's energies favour large dipoles more than r²SCAN's do, so it probably exaggerates differences between layers. The slab's free faces can set its gap. The melt's height is fixed by an assumed volume for each oxide, which the added thickness mostly repeats.", "note": "This is one small glass. Its step scatters from glass to glass by 0.6 to 1.2 V, depending on the layer, so only the mean of many is a prediction. A state's shares are as the DFT code divides it among the atoms, and another division would give other shares.", "zero_of_the_shifts": "The blank only adds HfO₂ to HfO₂, which should shift nothing, yet its vacuum step lies 0.26 ± 0.05 V from that of the stack with no layer, for an unknown cause. So the zero of these shifts is unsure by about that much, and those from the blank were mostly more negative than the measured ones. This layer's mean shift is negative from the blank and positive from the stack with no layer, so the calculation doesn't show which way it moves a threshold.", "threshold_shift_of_all_cells_V": {"mean": -0.159, "standard_error": 0.066, "cells": 127, "mean_from_the_stack_with_no_layer": 0.106}, "r2SCAN": {"vacuum_step_hafnia_less_silica_eV": -0.576, "slab_gap_eV": 2.494, "highest_filled_state_shares": {"O": 0.95, "Si": 0.0, "Hf": 0.05, "In": 0.0, "Ta": 0.0}, "lowest_empty_state_shares": {"O": 0.55, "Si": 0.01, "Hf": 0.04, "In": 0.37, "Ta": 0.03}, "threshold_shift_V": -0.479, "largest_force_left_eV_per_angstrom": 0.078, "dopants": {"In": {"effective_coordination_number": 4.65, "oxygen_bond_angstrom": 2.132, "share_of_its_oxygens_on_Si": 0.11, "share_of_its_oxygens_on_Hf": 0.68}, "Ta": {"effective_coordination_number": 4.42, "oxygen_bond_angstrom": 1.903, "share_of_its_oxygens_on_Si": 0.25, "share_of_its_oxygens_on_Hf": 0.38}}, "Si_O_Si_bridges": 46, "oxygens_on_one_Si": 4, "O_O_bonds": 0}, "structure_from_the_learned_potentials": {"cell_angstrom": [10.5, 10.5, 29.0], "elements": "O Si O O O Si Si Si Si O O Si O O Si O O Si O O O Si O O O O O Si Si Si O O O O O Si O Si O Si O O O Si Si O O O Si Si O O Si O Si O O O O O O Si O O Si O O O O O O Si Hf O O Hf O Hf O Hf O O Hf O Hf O O O O O Hf Hf Hf O O Hf O O O Hf O Hf O Hf O O O O Hf Hf Hf Hf O Hf O O O Hf O O O O O Hf O Hf O O O O Hf O O O O Hf O O O O O Hf O O O In O O O O In In O In O In Ta O O O Ta O O In O O", "tags": "0001011010000111101011011110001101000101110000011001111010000110010101112222112111222211111122212211222211112211122221122121221111122111212222111111111111111111111111", "positions_angstrom": [[9.705, 2.914, 5.145], [5.353, 4.503, 6.556], [2.316, 9.972, 5.669], [6.133, 3.732, 10.446], [0.91, 6.389, 7.485], [9.115, 6.359, 11.925], [5.149, 0.466, 12.733], [0.956, 6.766, 5.886], [1.564, 7.11, 11.491], [6.154, 0.969, 7.751], [7.594, 1.298, 5.583], [10.492, 2.656, 8.295], [0.578, 3.699, 7.2], [7.6, 8.711, 10.056], [4.883, 2.751, 10.761], [1.533, 7.27, 9.871], [1.996, 10.226, 10.336], [9.18, 1.547, 5.921], [5.42, 10.006, 9.81], [6.654, 5.392, 6.176], [8.44, 2.428, 14.98], [2.203, 9.904, 11.937], [1.204, 1.643, 8.673], [10.024, 9.12, 16.388], [8.026, 7.025, 12.868], [5.406, 1.85, 11.976], [9.243, 4.748, 12.224], [7.882, 5.614, 7.182], [3.874, 9.891, 6.206], [2.011, 6.292, 8.671], [2.628, 6.23, 16.243], [6.296, 6.334, 9.743], [5.508, 2.968, 6.038], [2.347, 5.743, 11.853], [10.183, 0.298, 5.572], [0.75, 9.684, 6.135], [4.953, 0.424, 5.503], [7.661, 7.21, 9.474], [9.308, 1.839, 7.52], [2.29, 4.408, 10.945], [10.023, 0.208, 9.986], [1.015, 3.533, 11.372], [0.666, 5.363, 5.063], [6.073, 1.426, 6.185], [3.725, 6.947, 6.368], [9.153, 5.271, 6.337], [5.13, 4.514, 8.177], [2.17, 4.822, 9.365], [10.202, 3.455, 12.311], [10.303, 4.247, 5.878], [4.221, 5.457, 5.911], [9.602, 2.839, 9.667], [0.923, 0.108, 9.15], [7.647, 0.861, 10.474], [6.307, 4.78, 9.253], [3.804, 10.355, 7.77], [9.44, 2.042, 12.02], [2.442, 7.147, 5.432], [4.506, 8.368, 6.131], [0.769, 9.697, 7.768], [0.193, 8.203, 5.669], [6.806, 9.976, 10.638], [6.252, 9.862, 12.185], [7.91, 7.113, 7.832], [4.909, 0.551, 8.72], [2.419, 8.316, 12.099], [7.689, 4.542, 8.403], [4.398, 1.871, 9.493], [3.37, 6.848, 7.965], [3.582, 0.053, 12.541], [8.819, 6.476, 10.32], [9.154, 1.483, 10.509], [0.954, 6.52, 23.499], [0.946, 2.518, 21.93], [0.954, 5.043, 22.115], [4.452, 1.266, 23.511], [9.859, 3.694, 20.19], [1.24, 7.8, 16.437], [2.703, 5.369, 23.931], [1.026, 2.463, 19.811], [5.575, 0.924, 19.282], [6.219, 8.896, 20.225], [6.201, 3.929, 22.405], [6.204, 0.118, 23.937], [0.95, 1.263, 23.51], [7.95, 10.296, 22.116], [6.327, 3.422, 16.97], [2.782, 6.432, 19.566], [2.74, 8.875, 20.296], [7.927, 5.492, 18.406], [6.06, 4.704, 18.533], [4.365, 2.355, 19.868], [7.952, 6.519, 23.501], [4.448, 7.767, 21.923], [0.952, 10.298, 22.109], [4.664, 6.064, 15.584], [2.7, 2.56, 23.885], [7.947, 2.519, 21.925], [0.075, 1.123, 18.67], [9.64, 9.953, 18.255], [6.204, 7.809, 23.878], [7.951, 1.268, 23.509], [4.453, 10.294, 22.122], [2.702, 3.927, 22.409], [9.845, 9.043, 20.175], [0.272, 3.453, 13.839], [0.931, 10.28, 12.903], [4.945, 7.791, 14.524], [6.202, 9.181, 22.406], [9.701, 9.184, 22.395], [6.363, 9.915, 18.325], [2.658, 5.166, 18.05], [2.685, 1.221, 19.472], [4.452, 6.514, 23.506], [2.696, 7.812, 23.876], [9.694, 2.563, 23.887], [7.948, 7.769, 21.916], [0.968, 7.673, 19.836], [4.267, 0.768, 16.823], [9.703, 5.374, 23.929], [4.451, 5.043, 22.116], [6.801, 6.048, 15.447], [9.702, 7.814, 23.866], [4.445, 7.685, 19.819], [4.448, 2.515, 21.926], [2.7, 9.18, 22.401], [9.687, 4.129, 16.585], [0.659, 8.003, 14.527], [9.75, 6.446, 20.025], [4.564, 8.848, 18.152], [7.854, 7.271, 19.876], [9.703, 0.119, 23.927], [6.202, 5.368, 23.929], [1.14, 3.861, 18.324], [1.123, 8.949, 18.255], [9.86, 4.927, 18.63], [2.697, 0.117, 23.93], [0.722, 6.415, 17.977], [7.951, 5.046, 22.114], [0.954, 7.768, 21.912], [6.199, 2.56, 23.88], [9.7, 3.931, 22.41], [5.942, 3.682, 20.198], [4.038, 3.587, 18.175], [6.021, 6.373, 19.888], [4.476, 9.621, 15.48], [7.995, 0.503, 17.571], [0.1, 0.899, 15.365], [5.454, 0.668, 14.313], [2.571, 9.241, 16.17], [4.244, 2.704, 16.191], [7.712, 4.218, 15.685], [7.979, 8.552, 18.398], [7.507, 0.686, 15.474], [4.486, 4.27, 14.925], [7.118, 7.939, 14.455], [0.211, 2.782, 15.559], [6.512, 9.402, 16.089], [3.621, 3.593, 11.246], [1.974, 2.903, 15.986], [10.378, 9.708, 14.458], [4.726, 5.98, 17.618], [0.072, 7.065, 12.082], [2.878, 10.2, 18.156], [2.7, 3.642, 20.373], [8.528, 9.673, 14.133]]}, "structure_after_r2SCAN": {"cell_angstrom": [10.5, 10.5, 29.0], "elements": "O Si O O O Si Si Si Si O O Si O O Si O O Si O O O Si O O O O O Si Si Si O O O O O Si O Si O Si O O O Si Si O O O Si Si O O Si O Si O O O O O O Si O O Si O O O O O O Si Hf O O Hf O Hf O Hf O O Hf O Hf O O O O O Hf Hf Hf O O Hf O O O Hf O Hf O Hf O O O O Hf Hf Hf Hf O Hf O O O Hf O O O O O Hf O Hf O O O O Hf O O O O Hf O O O O O Hf O O O In O O O O In In O In O In Ta O O O Ta O O In O O", "tags": "0001011010000111101011011110001101000101110000011001111010000110010101112222112111222211111122212211222211112211122221122121221111122111212222111111111111111111111111", "positions_angstrom": [[9.705, 2.914, 5.145], [5.353, 4.503, 6.556], [2.316, 9.972, 5.669], [6.235, 3.656, 10.411], [0.91, 6.389, 7.485], [9.252, 6.28, 11.869], [5.195, 0.45, 12.743], [0.956, 6.766, 5.886], [1.58, 7.087, 11.469], [6.154, 0.969, 7.751], [7.594, 1.298, 5.583], [10.492, 2.656, 8.295], [0.578, 3.699, 7.2], [7.642, 8.66, 10.101], [4.958, 2.742, 10.796], [1.517, 7.252, 9.855], [2.04, 10.171, 10.272], [9.18, 1.547, 5.921], [5.472, 9.98, 9.77], [6.654, 5.392, 6.176], [8.843, 2.068, 14.885], [2.329, 9.806, 11.845], [1.204, 1.643, 8.673], [10.428, 8.685, 16.358], [8.086, 6.78, 12.811], [5.442, 1.879, 12.055], [9.647, 4.722, 12.194], [7.882, 5.614, 7.182], [3.874, 9.891, 6.206], [2.011, 6.292, 8.671], [3.061, 5.784, 16.174], [6.333, 6.299, 9.775], [5.508, 2.968, 6.038], [2.182, 5.64, 11.843], [10.183, 0.298, 5.572], [0.75, 9.684, 6.135], [4.953, 0.424, 5.503], [7.702, 7.168, 9.491], [9.308, 1.839, 7.52], [2.347, 4.346, 10.892], [10.051, 0.2, 9.985], [1.214, 3.275, 11.269], [0.666, 5.363, 5.063], [6.073, 1.426, 6.185], [3.725, 6.947, 6.368], [9.153, 5.271, 6.337], [5.13, 4.514, 8.177], [2.185, 4.812, 9.334], [10.439, 3.32, 12.271], [10.303, 4.247, 5.878], [4.221, 5.457, 5.911], [9.605, 2.844, 9.659], [0.941, 0.102, 9.141], [7.674, 0.846, 10.442], [6.318, 4.754, 9.256], [3.804, 10.355, 7.77], [9.51, 2.011, 11.994], [2.442, 7.147, 5.432], [4.506, 8.368, 6.131], [0.769, 9.697, 7.768], [0.193, 8.203, 5.669], [6.843, 9.954, 10.625], [6.324, 9.89, 12.18], [7.91, 7.113, 7.832], [4.909, 0.551, 8.72], [2.596, 8.216, 11.979], [7.689, 4.542, 8.403], [4.413, 1.836, 9.562], [3.37, 6.848, 7.965], [3.676, 0.014, 12.383], [8.882, 6.385, 10.278], [9.174, 1.472, 10.495], [1.39, 5.926, 23.423], [1.382, 1.923, 21.855], [1.39, 4.449, 22.039], [4.888, 0.672, 23.435], [10.297, 3.117, 20.111], [1.646, 7.31, 16.346], [3.14, 4.775, 23.855], [1.472, 1.914, 19.756], [6.024, 0.345, 19.347], [6.653, 8.296, 20.156], [6.638, 3.335, 22.329], [6.64, -0.477, 23.861], [1.386, 0.668, 23.435], [8.386, 9.702, 22.041], [6.822, 2.833, 16.881], [3.203, 5.852, 19.473], [3.18, 8.289, 20.203], [8.359, 4.925, 18.298], [6.49, 4.138, 18.468], [4.79, 1.804, 19.792], [8.388, 5.924, 23.426], [4.885, 7.172, 21.847], [1.388, 9.704, 22.033], [5.084, 5.668, 15.574], [3.137, 1.965, 23.809], [8.383, 1.925, 21.849], [0.574, 0.528, 18.636], [10.072, 9.405, 18.265], [6.641, 7.214, 23.803], [8.387, 0.673, 23.433], [4.889, 9.7, 22.046], [3.138, 3.333, 22.333], [10.251, 8.44, 20.12], [0.585, 3.19, 13.761], [1.101, 10.093, 12.876], [5.324, 7.453, 14.576], [6.638, 8.586, 22.331], [10.137, 8.589, 22.319], [6.771, 9.39, 18.328], [3.074, 4.604, 17.938], [3.12, 0.646, 19.524], [4.889, 5.919, 23.43], [3.132, 7.217, 23.8], [10.13, 1.969, 23.811], [8.384, 7.174, 21.84], [1.403, 7.062, 19.766], [4.605, 0.311, 16.926], [10.139, 4.78, 23.853], [4.887, 4.448, 22.04], [7.236, 5.704, 15.48], [10.138, 7.22, 23.79], [4.887, 7.081, 19.737], [4.885, 1.921, 21.85], [3.137, 8.586, 22.325], [10.129, 3.704, 16.497], [1.042, 7.639, 14.45], [10.179, 5.866, 19.956], [5.002, 8.297, 18.084], [8.289, 6.709, 19.796], [10.139, -0.475, 23.851], [6.638, 4.773, 23.854], [1.562, 3.277, 18.215], [1.527, 8.357, 18.208], [10.29, 4.368, 18.568], [3.134, -0.477, 23.854], [1.146, 5.852, 17.89], [8.388, 4.452, 22.038], [1.39, 7.174, 21.836], [6.635, 1.966, 23.804], [10.136, 3.337, 22.334], [6.381, 3.112, 20.114], [4.498, 3.048, 18.082], [6.472, 5.785, 19.82], [4.811, 9.29, 15.475], [8.44, 0.022, 17.678], [0.505, 0.54, 15.399], [5.377, 0.555, 14.348], [2.923, 8.79, 16.14], [4.716, 2.176, 16.044], [8.116, 3.849, 15.643], [8.384, 7.994, 18.303], [8.018, 0.411, 15.657], [5.008, 3.877, 14.927], [7.468, 7.636, 14.535], [0.675, 2.429, 15.457], [6.877, 9.182, 16.026], [3.781, 3.737, 11.206], [2.454, 2.585, 15.798], [10.728, 9.342, 14.464], [5.146, 5.454, 17.587], [0.076, 7.226, 12.028], [3.268, 9.627, 18.203], [3.13, 3.104, 20.279], [8.886, 9.338, 14.178]]}, "run_times": ["melt and quench of 2 cells with the learned potential PET-MAD, 64 runs (166 atoms): 2,047 to 6,101 s each on 4 vCPUs (AMD EPYC, Intel Xeon).", "r²SCAN relaxation, 128 runs (166 atoms): 127 to 1,337 s each on 16 vCPUs (AMD EPYC, Intel Xeon).", "HSE06 single point, 4 runs (166 atoms): 655 to 1,292 s each on 16 vCPUs (AMD EPYC, Intel Xeon)."]}